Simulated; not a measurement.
{"step": "Co(CH2CHCH2)(CO)3* → Co(CO)3* + CH2CHCH2*", "face": "CoSi₂(110)", "about": "Part of a network of reactions for the thermal atomic layer deposition of CoSi2 on itself. The slab was cut from the crystal at rev-vdW-DF2's lattice (a = 5.349 Å), and is 7.6 Å thick, with its lowest 60% of atoms held and Co and Si outermost. In rev-vdW-DF2 its surface energy is 16% above that of the lowest face that was tried, (111), at chemical potentials midway between those of the film's equilibria with its two neighbouring solids. In rev-vdW-DF2's tests of this slab with Cl, CO and an adatom, a finer k-mesh than the energies' moved an energy of adsorption by up to 0.03 eV (1.8%), a wider cell (where the site was the same) by 0.02 eV (1.3%), and more held layers by 0.03 eV (1.8%), where the percentages are of those energies' mean size.", "method": "Plane-wave PAW DFT in our DFT code. rev-vdW-DF2 made the structures and vibrations, from starts that learned potentials proposed, and r²SCAN+rVV10, optB88-vdW and RPBE are single points on those structures. optB88-vdW is close kin to rev-vdW-DF2, so their agreement shows little, and RPBE has no dispersion, so it binds large fragments too weakly. A star marks what is adsorbed. Each fragment is alone in its cell on a clean face, where a film that grows is crowded and rough. Energies are electronic, with no zero-point energy unless they say so. The slab is Co40Si80, with its lowest 72 atoms held, in a cell of 1.62 nm² by 27.5 Å, with a dipole correction. Its k-mesh is 2×2 shifted for structures and 2×2 shifted for energies, which are extrapolated from a Gaussian smearing of 0.2 eV. Each energy had a search for lower electronic states. rev-vdW-DF2's also tested for a magnet, and the other methods have spin only where it found one. Wavenumbers are with the slab held still, so by the reduced mass the stretch of a bond to one of its atoms is too low, by up to about half where that atom is much the lighter. Reactants and products are each at their lowest found, and apart, from runs that aren't among those timed here. For a metal complex that any cycle doses, a whole silane, H2, O2, O3 and N2O, that is only among the forms in which it lands from the gas. Free molecules and solids were relaxed in rev-vdW-DF2 too, in cells and meshes of their own, and each method has one cutoff for them and the slab. Atoms count as bonded within 1.22 times the sum of their covalent radii plus 0.1 Å, and hollows of different stacking aren't told apart.", "search": "The learned potential PET-MAD began 64 scans, and refined the lowest. Another learned potential climbed from 32 copies of the lowest tops. DFT tried 3 of the lowest paths, and a lower one may exist. Moves between sites and conformers are taken to be faster than the step. One calculator jumped between all these structures, which is the likely cause of any warning on its trajectory's energy.", "known_errors": ["Against 15 barriers of small molecules on Ru, Rh, Ir and NiAl, derived from measurements (three are those of functionals that match molecular beams, one of them RPBE), the mean absolute error was 0.41 eV (46% of the mean size) in rev-vdW-DF2, 0.50 (55%) in r²SCAN+rVV10, 0.35 (39%) in optB88-vdW and 0.16 (18%) in RPBE. On average rev-vdW-DF2 put the 7 from the gas 0.56 eV (77%) too low, the 5 splittings on the surface 0.29 eV (31%) too low and the 3 recombinations 0.28 eV (22%) too high. In rev-vdW-DF2, 29 differences between them of over 0.2 eV (0.87 on average) were 58% off, and 86% had the right sign. So rev-vdW-DF2 missed our pass mark (0.2 eV and 25%, with differences under 50% off and 85% right in sign). RPBE met it. Trends between faces are barely tested. No measured case had a halogen, a precursor or a large ligand, or was on Mo or a silicide.", "In all 26 whole reactions that were checked against tabulated enthalpies (of metal halides, carbonyls and RuO₄), all four methods put the way from the gaseous precursor to the film too far uphill, by a mean 1.6 to 1.9 eV a molecule (47% to 57% of the mean size). Their spread doesn't show this error, and how it's shared among the steps is unknown.", "A random 162 steps were searched again on PET-MAD alone, about three times as hard and from another seed. In rev-vdW-DF2 its top was over 0.1 eV lower (about 14% of a typical barrier) in 24, and that much higher in 11. Only 10 of the lower ones were converged saddles that lead to the products, and those were at most 0.5 eV lower.", "As a test of the program alone, VASP made r²SCAN+rVV10 single points on the same structures for 1099 steps of smaller fragments without spin. Its barriers differed from our DFT code's by a mean 0.004 eV (0.6% of their mean size), and by at most 0.03."], "outcome": "On the lowest proposed path DFT couldn't converge this step's saddle, so the barrier is only an estimate, which may be too high or too low. The top is no stationary point: DFT relaxed it with its reacting coordinates held where PET-MAD's path was highest, and with springs on any other bond within the adsorbate that was about to part. ", "reaction_energy_eV": {"rev-vdW-DF2": -2.6, "r²SCAN+rVV10": -3.02, "optB88-vdW": -2.37, "RPBE": -2.06, "range": "0.96 eV, 38% of their mean size (0.65 eV without RPBE)", "signs": "agree"}, "in_rev-vdW-DF2": {"apart": {"Co(CH2CHCH2)(CO)3*": "no bond to the slab", "Co(CO)3*": "Co to 2 Co and 2 Si; C to 1 Co", "CH2CHCH2*": "C to 1 Co and 1 Si; C to 1 Co; C to 1 Si"}, "at_the_top": {"bonds_to_the_slab_Å": "none, and the nearest contact is 2.52 Å", "own_bonds_Å": {"Co1–C2": 2.13, "Co1–C5": 2.08, "C2–C5": 1.41, "Co1–C7": 2.13, "C5–C7": 1.41, "Co1–C10": 1.77, "C10–O11": 1.15, "Co1–C12": 1.77, "C12–O13": 1.15, "Co1–C14": 1.79, "C14–O15": 1.15}, "bader_charge_e": -0.02, "bader_charges_e": {"Co1": 0.65, "C2": -0.11, "C5": -0.07, "C7": -0.11, "C10": 0.92, "O11": -1.13, "C12": 0.92, "O13": -1.14, "C14": 0.94, "O15": -1.12}, "work_function_eV": {"clean": 5.1, "with_it": 4.92}, "largest_move_of_a_slab_atom_Å": 0.05, "wavenumbers_cm-1": "19 24 32 34 46 47 69 85 85 95 123 146 313 338 345 356 409 448 471 487 490 517 537 565 573 767 774 905 914 941 956 1012 1182 1211 1379 1465 1481 1977 1991 2034 2984 3041 3043 3125 3126", "structure_Å": "Co1 0.00 0.00 4.03; C2 0.04 -2.13 4.14; H3 -0.03 -2.36 5.20; H4 0.82 -2.66 3.59; C5 -1.10 -1.67 3.43; H6 -1.14 -1.77 2.34; C7 -1.98 -0.80 4.11; H8 -2.76 -0.29 3.54; H9 -2.19 -0.94 5.17; C10 1.66 0.03 3.42; O11 2.78 0.04 3.16; C12 -0.61 1.53 3.39; O13 -1.03 2.57 3.10; C14 0.20 0.34 5.78; O15 0.38 0.63 6.88"}}, "notes": ["Co(CH2CHCH2)(CO)3* is taken as it lands from the gas, with no full bond from its Co to the slab. A form with one may be much lower, and may be the one in which it lands on another face.", "Whatever has over nine atoms other than H is in a wider cell than the rest. Each energy is taken against its own cell's clean slab.", "Past the top further bonds part, to give Co(CO)2* + CH2CHCH2* + CO*, so the path doesn't end at the equation's products, and any backward rate follows only from detailed balance.", "In RPBE the reactant lies above the free molecule at this structure, so that method's rates here mean little."], "run_times": ["a search for a fragment's poses with the learned potential PET-MAD (135 atoms): 2,469 s on 16 vCPUs (Intel Xeon).", "a search for a step's saddles with the learned potential PET-MAD (135 atoms): 9,733 s on 16 vCPUs (Intel Xeon).", "rev-vdW-DF2 search for a saddle and its ends in our DFT code, with the learned potential PET-MAD choosing the steps (135 atoms): 13,030 s on 16 vCPUs (AMD EPYC).", "rev-vdW-DF2 relaxation of a slab in our DFT code (120 atoms): 55 s on 16 vCPUs (AMD EPYC).", "rev-vdW-DF2 single point on a slab in our DFT code, with a search for lower electronic states, 3 runs (120 to 135 atoms): 70 to 473 s each on 16 vCPUs (AMD EPYC, Intel Xeon).", "r²SCAN+rVV10 single point on a slab in our DFT code, with a search for lower electronic states, 2 runs (120 to 135 atoms): 239 to 725 s each on 16 vCPUs (AMD EPYC, Intel Xeon).", "optB88-vdW single point on a slab in our DFT code, with a search for lower electronic states, 2 runs (120 to 135 atoms): 33 to 212 s each on 16 vCPUs (AMD EPYC, Intel Xeon).", "RPBE single point on a slab in our DFT code, with a search for lower electronic states, 2 runs (120 to 135 atoms): 49 to 59 s each on 16 vCPUs (AMD EPYC, Intel Xeon).", "searches for saddles and their ends with a learned potential, and not DFT (135 atoms): 13 s on one shared H100.", "rev-vdW-DF2 force constants of an adsorbate by finite differences in our DFT code, 3 runs (135 atoms): 612 to 1,440 s each on 16 vCPUs (AMD EPYC, Intel Xeon)."]}